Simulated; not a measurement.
{"formula": "Ti2Pd2GaAl", "space_group": "P-6m2", "property": "plasma frequency and Fermi velocity", "method": {"name": "r²SCAN", "program": "The DFT code and BoltzTraP2 26.3.1", "known_error": "In our tests on 28 metals, its plasma frequencies missed the measured ones by 13% in the median and were mostly too high, most of all in the magnets Fe and FeSn, at 1.7 and 2.6 times the measured."}, "notes": ["BoltzTraP2 interpolated the bands from 1731 irreducible k-points. The sums over the Fermi surface are at 300 K, without spin–orbit coupling, averaged over magnetic domains. The plasma frequency is Drude's, unscreened. All electrons are taken to have one mean free path λ, which isn't calculated. Correlations that make electrons heavier are left out.", "These are the figures of the magnetic order that is given, and can change much with that order.", "The remaining notes are on the crystal's structure and ground state.", "r²SCAN can give a metal moments that are too large, or that the real one lacks, and can choose the wrong order."], "structure": {"cell": {"a": 4.399, "c": 5.472}, "sites": [["Ti", "2g", 0, 0, 0.2572], ["Pd", "1c", "1/3", "2/3", 0], ["Pd", "1f", "2/3", "1/3", 0.5], ["Ga", "1d", "1/3", "2/3", 0.5], ["Al", "1e", "2/3", "1/3", 0]], "relaxed_in": "r²SCAN", "starting_structure": "a calculated one from the Open Quantum Materials Database"}, "values": {"plasma_frequency_eV": 2.62, "rms_fermi_velocity_1e5_m_per_s": 2.85, "resistivity_times_mean_free_path_1e-16_ohm_m2": 22.6, "lowest_plasma_frequency_eV": 2.58, "highest_plasma_frequency_eV": 2.7, "resistivity_times_mean_free_path_along_best_axis_1e-16_ohm_m2": 19.9, "resistivity_times_mean_free_path_along_worst_axis_1e-16_ohm_m2": 24.2}, "ground_state": {"method": "r²SCAN", "program": "dft", "energy_above_hull_meV_per_atom": 20, "magnetic_order": "antiferromagnetic"}, "notes_on_the_results": {"notes": ["The plasma frequency is 2.58 eV in the ab plane and 2.70 along c, with a root mean square of 2.62. On their own k-mesh, these sums have 0.49 states per eV and atom at the Fermi level.", "The resistivity times λ is 24.2 × 10⁻¹⁶ Ω m² in the ab plane and 19.9 along c, with a harmonic mean of 22.6."]}, "run_times": {"this_property": ["r²SCAN single point with band energies, 16 runs (24 atoms, 360 k-points, spin-polarised): from 2.5 min (bands at 48 k-points) to 5.2 min (bands at 320 k-points) on 16 vCPUs, summing to 68 min.", "BoltzTraP2, band interpolation and Boltzmann transport, 5 runs (24 atoms): from 4 s (24 bands, 48 irreducible k-points) to 26 s (26 bands, 1,731 irreducible k-points) on 4 vCPUs (AMD EPYC), summing to 57 s.", "Together these used 18 vCPU-hours."]}}